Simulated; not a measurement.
{"formula": "HgSe", "space_group": "F-43m", "property": "vacancy", "of": {"defect": "Hg vacancy", "charge": 0}, "method": {"name": "r²SCAN+rVV10 supercell, relaxed in a fixed cell", "program": "dft", "known_error": "In 25 pure metals the vacancy's energy was 0.3 eV from the measured one on average and up to 1.1 eV off; no alloy or metallic compound was checked, and of magnetic compounds only two oxides, whose O vacancies were 0.3 and 0.9 eV too high."}, "notes": ["The values leave out spin–orbit coupling.", "The remaining notes are on the crystal's structure and ground state.", "A real form can lie above another if it is made at high pressure or temperature. DFT can also misrank two forms, as r²SCAN puts rutile above anatase, and hcp Co above bcc."], "caution": "The crystal's structure or ground state is in some doubt; see the notes after the results.", "values": {"formation_energy_with_its_atom_put_in_its_element_eV": null, "element_as": null, "change_of_net_moment_muB": null}, "structure": {"cell": {"a": 6.145}, "sites": [["Hg", "4a", 0, 0, 0], ["Se", "4c", 0.25, 0.25, 0.25]], "relaxed_in": "r²SCAN+rVV10", "starting_structure": "a measured one from the Crystallography Open Database"}, "ground_state": {"method": "r²SCAN+rVV10", "program": "dft", "energy_above_hull_meV_per_atom": 24, "magnetic_order": "none"}, "notes_on_the_results": {"notes": ["Its energy isn't settled. The electrons or holes that it frees crowd the bands of so small a supercell, which can make its energy far too high. In a supercell of 54 atoms that repeats every 13.0 Å, the calculation gave 1.83 eV for the vacancy, against solid Hg (space group R-3m). A lone vacancy's energy in this crystal may be very different, so nothing here counts as a value. A learned potential (PET-OMat) gave DFT its first guess.", "The remaining notes are on the crystal's structure and ground state.", "The crystal lies 24 meV per atom above another structure of this formula, one from the Materials Project in space group P3_221.", "The ground state's bands, in r²SCAN+rVV10, touch or overlap only slightly, and that functional can close a real gap."]}, "run_times": {"this_property": ["The learned potential PET-OMat, relaxations of a supercell with a vacancy (53 atoms, 1 defect position): 50 s on 16 vCPUs (AMD EPYC).", "r²SCAN+rVV10 relaxation in a fixed cell, 4 runs (2×2×2 k-mesh): from 28 s (54 atoms, 4 steps) to 73 s (53 atoms, 8 steps) on 16 vCPUs (AMD EPYC), summing to 2.7 min.", "r²SCAN+rVV10 single point, 3 runs: from 4 s (2 atoms, 6×6×6 k-mesh) to 43 s (53 atoms, 2×2×2 k-mesh) on 4 vCPUs (AMD EPYC), summing to 55 s.", "r²SCAN+rVV10 single point, 2 runs (53 atoms, 5×5×5 k-mesh): 86 s to 2.5 min each on 16 vCPUs (AMD EPYC).", "Together these used 2.1 vCPU-hours.", "Its runs, timed or not, include those on the perfect crystal, but not any shared ones behind its element's energy."]}}